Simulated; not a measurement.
{"material": "amorphous Zn₅₆Ge₂₂Ga₁₄Zr₈ oxide", "family": "amorphous oxide semiconductors", "design": {"base": "Zn", "second": "Zr", "second_percent": 8, "third": "Ge", "third_percent": 22, "fourth": "Ga", "fourth_percent": 14}, "nominal_atomic_percent": {"Ga": 5.91, "Ge": 9.28, "O": 57.81, "Zn": 23.63, "Zr": 3.38}, "method": "One cell of this glass, which learned potentials quenched from the melt and DFT then relaxed. One cell's values scatter about the glass's. Springs kept the hot anions from pairing. So fast a quench leaves more disorder than a real glass has, and the composition may really crystallise or unmix. VASP then calculated the cells in r²SCAN+rVV10 at one k-point, without spin. A cell counts as relaxed if no force is over 0.15 eV/Å. A learned potential proposes how the ions follow a strain or a field, and directions in which it slides are pinned. That can leave one cell's modulus a fifth too high. The moduli are Voigt's averages, an upper bound. Neighbours are counted within 1.32 times the cation's usual distance to its three nearest anions, and their means are over the cations. The mean bond length averages each kind of bond's median. The formation energy is from the elements' crystals and molecules, whose runs had their own cutoff and k-meshes, with no correction. The electrons' responses are plain r²SCAN's. The spectrum is of independent electrons on a finer mesh, with the empty bands raised by HSE06's shift. Tauc's line is fitted where α is 30,000 to 200,000 per cm, and no gap is given where it ends well below the cells' lowest transitions. The index is at 633 nm, from ε∞ in a finite field, with that spectrum's dispersion.", "check_against_measurements": {"summary": "Against measurements on dense films and bulk glasses of oxides and oxynitrides, this method's mean error, and its root-mean-square error in a change, were: density 1% low and 5% (45 cases); Young's modulus 18% low and 21% (29 cases); index 1% high and 3% (34 cases); dielectric constant κ 3% low and 37% (76 cases); Tauc gap 13% low and 23% (31 cases, and 1 with no value). Over amorphous materials of all sorts, they were 1% high and 2% for 50 bond lengths, and 1% high and 13% for 53 coordination numbers. No formation energy or thermal conductivity was compared.", "properties": {"density": {"bar": "met", "least_change_taken_as_resolved": "12%"}, "Young's modulus": {"bar": "missed, with an error in a change of 21% (23% among films), against a bar of 11% and 64% for predicting no change", "least_change_taken_as_resolved": "26%"}, "refractive index": {"bar": "missed, with an error in a change of 4.1% among films, against a bar of 3.5% and 19% for predicting no change", "least_change_taken_as_resolved": "7%"}, "dielectric constant κ": {"bar": "missed, with an error in a change of 37% (45% among films), against a bar of 15% and 90% for predicting no change", "least_change_taken_as_resolved": "57%"}, "mean bond length": {"bar": "missed, with an error in a change of 2.7% among films, against a bar of 2% and 22% for predicting no change", "least_change_taken_as_resolved": "4%"}, "mean coordination number": {"bar": "missed, with an error in a change of 13% (15% among films), against a bar of 10% and 69% for predicting no change", "least_change_taken_as_resolved": "17%"}}}, "atoms_in_the_cell": {"Ga": 6, "Ge": 9, "O": 56, "Zn": 23, "Zr": 3}, "density_g_per_cm3": 5.119, "youngs_modulus_gpa": 84.467, "mean_coordination": 4.341, "mean_bond_length_angstrom": 1.928, "formation_energy_ev_per_atom": -1.878, "static_dielectric_constant": 12.113, "refractive_index": 1.928, "bulk_modulus_gpa": 89.854, "shear_modulus_gpa": 31.44, "electronic_dielectric_constant": 3.589, "hse06_gap_between_levels_at_gamma_ev": 3.135, "failures": [], "structure_from_the_learned_potential": {"cubic_cell_side_angstrom": 10.701, "positions_angstrom": {"Ga": [[6.035, 5.987, 1.095], [5.152, 7.368, 5.96], [7.933, 2.666, 0.941], [1.649, 3.839, 8.745], [9.796, 7.027, 4.047], [9.272, 2.781, 8.124]], "Ge": [[2.4, 0.601, 1.126], [7.201, 8.211, 2.779], [9.874, 5.201, 1.258], [10.219, 10.53, 7.03], [7.926, 4.35, 3.577], [0.505, 6.349, 6.918], [4.285, 2.514, 7.412], [2.894, 2.221, 3.726], [6.454, 1.101, 9.334]], "O": [[5.473, 8.575, 2.643], [4.327, 3.209, 3.752], [0.021, 3.135, 9.263], [6.218, 10.585, 7.997], [5.416, 8.259, 9.928], [6.56, 5.167, 2.698], [1.075, 10.225, 1.488], [7.326, 7.337, 1.22], [3.868, 10.362, 1.216], [10.655, 6.51, 0.537], [9.324, 9.257, 0.168], [4.982, 4.104, 7.637], [9.364, 1.438, 0.873], [4.76, 1.809, 8.98], [0.991, 9.993, 6.294], [9.734, 6.655, 5.973], [6.59, 6.636, 6.898], [10.339, 8.501, 3.02], [0.574, 7.295, 8.402], [6.81, 4.011, 4.966], [8.787, 9.552, 6.775], [0.298, 3.926, 1.678], [6.076, 5.397, 10.003], [6.81, 10.588, 10.592], [1.683, 3.149, 4.576], [2.475, 8.743, 3.655], [7.556, 1.105, 5.257], [8.181, 1.461, 8.831], [9.079, 5.616, 2.816], [1.89, 1.484, 10.402], [4.3, 5.614, 1.525], [2.894, 0.573, 4.306], [5.392, 0.634, 3.228], [10.367, 0.545, 3.749], [8.275, 4.26, 7.872], [6.428, 2.504, 10.614], [4.862, 1.713, 6.018], [9.418, 3.684, 4.429], [7.93, 7.562, 4.206], [5.408, 9.189, 5.456], [7.789, 9.86, 2.487], [10.077, 1.713, 6.681], [2.967, 9.689, 8.862], [7.553, 2.729, 2.76], [2.958, 4.441, 9.819], [2.376, 2.085, 2.074], [0.889, 4.621, 7.185], [2.347, 7.653, 0.541], [0.011, 10.693, 8.697], [4.189, 7.652, 7.521], [8.574, 4.372, 0.365], [8.329, 7.277, 9.056], [0.795, 6.16, 3.711], [4.302, 6.484, 4.628], [1.85, 7.155, 6.195], [2.466, 2.392, 7.638]], "Zn": [[2.8, 5.875, 0.352], [9.23, 0.212, 9.933], [2.431, 6.877, 4.405], [4.926, 3.787, 9.824], [6.724, 4.657, 6.768], [3.726, 8.787, 0.001], [0.995, 2.774, 6.258], [1.907, 0.543, 8.742], [1.275, 8.083, 2.006], [5.975, 10.621, 1.566], [8.008, 5.394, 9.412], [1.179, 10.136, 4.371], [0.345, 2.476, 0.42], [5.418, 6.704, 8.71], [2.204, 8.383, 7.666], [7.358, 8.584, 10.316], [10.122, 7.772, 9.875], [9.259, 1.774, 4.677], [4.811, 9.392, 8.312], [8.353, 7.571, 7.096], [6.992, 10.291, 6.257], [0.424, 4.271, 3.634], [4.702, 5.088, 3.384]], "Zr": [[6.074, 2.099, 4.419], [4.278, 9.686, 3.833], [9.755, 10.249, 2.092]]}}, "structure_relaxed_by_dft": {"cubic_cell_side_angstrom": 10.671, "positions_angstrom": {"Ga": [[6.008, 5.994, 1.076], [5.146, 7.342, 5.932], [7.901, 2.67, 0.934], [1.644, 3.803, 8.727], [9.767, 7.014, 4.042], [9.243, 2.78, 8.094]], "Ge": [[2.405, 0.614, 1.117], [7.181, 8.189, 2.775], [9.849, 5.201, 1.249], [10.195, 10.489, 7.006], [7.903, 4.356, 3.576], [0.507, 6.317, 6.898], [4.265, 2.493, 7.39], [2.894, 2.215, 3.727], [6.419, 1.094, 9.304]], "O": [[5.447, 8.526, 2.623], [4.328, 3.206, 3.761], [0.007, 3.117, 9.247], [6.21, 10.538, 7.971], [5.401, 8.214, 9.913], [6.542, 5.155, 2.677], [1.073, 10.216, 1.487], [7.334, 7.318, 1.213], [3.873, 10.34, 1.232], [10.641, 6.512, 0.539], [9.308, 9.241, 0.184], [4.959, 4.084, 7.621], [9.33, 1.434, 0.876], [4.719, 1.774, 8.96], [1.006, 9.948, 6.282], [9.709, 6.624, 5.947], [6.576, 6.619, 6.887], [10.296, 8.496, 3.027], [0.577, 7.267, 8.381], [6.788, 4.017, 4.963], [8.765, 9.509, 6.737], [0.309, 3.925, 1.665], [6.057, 5.371, 9.967], [6.794, 10.554, 10.563], [1.685, 3.156, 4.57], [2.469, 8.715, 3.633], [7.544, 1.106, 5.258], [8.14, 1.473, 8.802], [9.058, 5.615, 2.81], [1.897, 1.498, 10.36], [4.271, 5.574, 1.495], [2.886, 0.567, 4.306], [5.376, 0.639, 3.229], [10.35, 0.559, 3.744], [8.263, 4.268, 7.833], [6.385, 2.492, 10.593], [4.851, 1.682, 6.004], [9.4, 3.692, 4.429], [7.891, 7.536, 4.216], [5.406, 9.162, 5.425], [7.759, 9.846, 2.495], [10.052, 1.695, 6.663], [2.966, 9.66, 8.852], [7.54, 2.725, 2.761], [2.947, 4.421, 9.797], [2.397, 2.102, 2.064], [0.87, 4.588, 7.171], [2.333, 7.643, 0.54], [0.008, 10.638, 8.68], [4.17, 7.631, 7.49], [8.547, 4.371, 0.357], [8.312, 7.275, 9.03], [0.805, 6.161, 3.656], [4.297, 6.445, 4.608], [1.852, 7.121, 6.17], [2.446, 2.368, 7.61]], "Zn": [[2.745, 5.857, 0.351], [9.194, 0.22, 9.901], [2.437, 6.846, 4.381], [4.889, 3.766, 9.84], [6.692, 4.641, 6.765], [3.725, 8.765, 0.021], [0.979, 2.766, 6.237], [1.902, 0.536, 8.71], [1.255, 8.03, 2.012], [5.968, 10.622, 1.566], [7.986, 5.391, 9.379], [1.175, 10.095, 4.355], [0.341, 2.46, 0.428], [5.39, 6.672, 8.682], [2.196, 8.362, 7.645], [7.342, 8.569, 10.282], [10.107, 7.778, 9.844], [9.237, 1.783, 4.659], [4.801, 9.357, 8.285], [8.335, 7.547, 7.072], [6.97, 10.246, 6.222], [0.435, 4.264, 3.616], [4.685, 5.07, 3.352]], "Zr": [[6.067, 2.107, 4.412], [4.264, 9.654, 3.81], [9.727, 10.237, 2.083]]}}, "run_times": ["melt and quench on the learned potential PET-MAD-S 1.6 (with VASP's single points, to correct its pressure), 6 runs (97 to 102 atoms): 2,259 to 3,826 s each on 16 vCPUs (AMD EPYC, Intel Xeon).", "r²SCAN+rVV10 relaxation in VASP, 6 runs (97 to 102 atoms): 925 to 2,146 s each on 16 vCPUs (AMD EPYC, Intel Xeon).", "r²SCAN response to a field in VASP, 4 runs (97 to 102 atoms): 1,915 to 3,125 s each on 16 vCPUs (AMD EPYC, Intel Xeon).", "r²SCAN+rVV10 force constants in VASP, 4 runs (97 to 102 atoms): 1,265 to 3,119 s each on 16 vCPUs (AMD EPYC).", "r²SCAN+rVV10 elastic constants in VASP, 6 runs (97 to 102 atoms): 2,205 to 5,213 s each on 16 vCPUs (AMD EPYC, Intel Xeon).", "HSE06 levels in VASP, 4 runs (97 to 102 atoms): 403 to 992 s each on 16 vCPUs (AMD EPYC, Intel Xeon).", "r²SCAN optical spectrum in VASP, 4 runs (97 to 102 atoms): 1,827 to 2,424 s each on 16 vCPUs (AMD EPYC)."]}